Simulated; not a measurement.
{"formula": "YScRuPd", "space_group": "F-43m", "property": "relaxed structure and formation energy", "method": {"name": "r²SCAN", "program": "dft", "known_error": "On alloys and other crystals with few anions or none in our tests, it missed measured formation enthalpies by 0.05 eV per atom and volumes by 1.5% on average. Its competing phases and elements may have used any of our builds. Put on one zero, their energies agreed within 0.13 meV per atom in nine of ten, but about one magnetic run in fifty ended in another state."}, "notes": ["A learned potential took the relaxation's first steps, and DFT finished it. No distortion of lower symmetry was looked for, except any that an order of spins or orbitals brings, so the crystal may be unstable against one.", "The hull is built from a list of measured and predicted phases of these elements, in the same method. Most of those were relaxed by a learned potential and then loosely by DFT, which in a few left the potential's cell as it was.", "In our tests the cohesive energies of 22 transition metals missed by 0.4 eV per atom on average, and a compound carries its elements' errors in proportion.", "The states at the Fermi level are averaged over about 0.1 eV.", "Our list of phases has no other structure of this formula, so none was compared."], "values": {"formation_energy_eV_per_atom": -0.676, "energy_above_hull_meV_per_atom": 83, "cohesive_energy_eV_per_atom": 5.31, "band_gap_eV": 0.0, "states_at_fermi_level_per_eV_per_atom": 0.37, "unenhanced_sommerfeld_coefficient_mJ_per_K2_per_mol_of_atoms": 0.86, "density_g_per_cm3": 7.6, "volume_Å3_per_atom": 18.64, "magnetic_order": "none", "dimensions_of_bonding": 3, "is_polar": false, "nearest_neighbours_Å": {"Sc–Ru": 2.89, "Y–Pd": 2.89, "Y–Ru": 2.89}, "neighbours": {"Y": "4 Ru at 2.89 Å, 4 Pd at 2.89 Å and 6 Sc at 3.34 Å", "Sc": "4 Ru at 2.89 Å, 4 Pd at 2.89 Å and 6 Y at 3.34 Å", "Ru": "4 Y at 2.89 Å, 4 Sc at 2.89 Å and 6 Pd at 3.34 Å", "Pd": "4 Y at 2.89 Å, 4 Sc at 2.89 Å and 6 Ru at 3.34 Å"}, "lowest_mixture_of_other_formulas": [{"formula": "Sc3Ru2Pd", "space_group": "P4/mmm", "share_of_atoms": 0.5, "formation_energy_eV_per_atom": -0.766, "structure_is_from": "OQMD"}, {"formula": "Y2RuPd", "space_group": "P4/mmm", "share_of_atoms": 0.333, "formation_energy_eV_per_atom": -0.666, "structure_is_from": "OQMD"}, {"formula": "YPd", "space_group": "Cmcm", "share_of_atoms": 0.167, "formation_energy_eV_per_atom": -0.921, "structure_is_from": "the Materials Project"}], "energy_above_that_mixture_meV_per_atom": 83}, "structure": {"cell": {"a": 6.681}, "sites": [["Y", "4a", 0, 0, 0], ["Sc", "4b", 0.5, 0.5, 0.5], ["Ru", "4c", 0.25, 0.25, 0.25], ["Pd", "4d", 0.75, 0.75, 0.75]], "relaxed_in": "r²SCAN", "before_relaxation": {"source": "a calculated one from the Alexandria database", "space_group": "F-43m", "cell": {"a": 6.719}, "sites": [["Y", "4a", 0, 0, 0], ["Sc", "4b", 0.5, 0.5, 0.5], ["Ru", "4c", 0.25, 0.25, 0.25], ["Pd", "4d", 0.75, 0.75, 0.75]]}}, "notes_on_the_results": {"notes": ["The formation energy is relative to hcp Y (ferromagnetic in r²SCAN, unlike the real metal; the moments lower that metal by about 40 meV per Y atom), hcp Sc (ferromagnetic in r²SCAN, unlike the real metal; the moments lower that metal by about 40 meV per Sc atom), hcp Ru and fcc Pd (ferromagnetic in r²SCAN, unlike the real metal; the moments lower that metal by about 10 meV per Pd atom).", "No lower state came from starting with parallel or opposed spins."]}, "run_times": {"relaxation_and_ground_state": ["The learned potential PET-MAD, first guess at the structure, which DFT may not use (4 atoms): 14 s on 4 vCPUs (AMD EPYC).", "r²SCAN single point, 8 runs: from 3 s (4 atoms, 432 k-points, light settings) to 11 s (8 atoms, 256 k-points, spin-polarised, light settings) on 4 vCPUs (AMD EPYC), summing to 43 s.", "r²SCAN relaxation, 2 runs (4 atoms): 5 s (8×8×8 k-mesh, 4 steps) and 11 s (14×14×14 k-mesh, 5 steps) on 4 vCPUs (AMD EPYC).", "r²SCAN single point with band energies (4 atoms, 9×9×9 k-mesh, bands at 108 k-points): 21 s on 4 vCPUs (Intel Xeon).", "Together these used 6.3 vCPU-minutes."]}}